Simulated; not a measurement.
{"formula": "Ba4PaIr3O12", "space_group": "R-3m", "property": "relaxed structure and formation energy", "method": {"name": "r²SCAN", "program": "dft", "known_error": "On compounds of Pa to Cm in our tests, with or without rVV10, it missed over 50 measured formation enthalpies by 0.07 to 0.08 eV per atom and 147 volumes by 2.2% on average. Its competing phases and elements may have used any of our builds. Put on one zero, their energies agreed within 0.13 meV per atom in nine of ten, but about one magnetic run in fifty ended in another state."}, "notes": ["A learned potential took the relaxation's first steps, and DFT finished it. No distortion of lower symmetry was looked for, except any that an order of spins or orbitals brings, so the crystal may be unstable against one.", "The values with spin–orbit coupling rest on a further run, with no atom moved. All the others leave it out. With Pa to Cm we haven't tested the coupling's effect on the formation energy against measurement, and it can differ much between functionals and between programs.", "The hull is built from a list of measured and predicted phases of these elements, in the same method. Most of those were relaxed by a learned potential and then loosely by DFT, which in a few left the potential's cell as it was.", "In our tests the cohesive energies of 22 transition metals missed by 0.4 eV per atom on average, and a compound carries its elements' errors in proportion.", "In our tests the cohesive energies of Th to Cm missed by up to 1 eV per atom.", "A label such as Ba1 counts that element's sites, in the structure's order.", "The formation energy is relative to bcc Ba, tetragonal Pa, fcc Ir and O₂ molecules.", "Few compounds of Pa have been made, so a missing competing phase is likelier than usual.", "Protactinium has no stable isotope, so this crystal is radioactive.", "Where empty 5f levels set the gap, that in r²SCAN can be far narrower than a hybrid functional's, and we haven't tested it against measurement."], "structure": {"cell": {"a": 5.891, "c": 29.408}, "sites": [["Ba", "6c", 0, 0, 0.1327], ["Ba", "6c", 0, 0, 0.2797], ["Pa", "3a", 0, 0, 0], ["Ir", "3b", 0, 0, 0.5], ["Ir", "6c", 0, 0, 0.415], ["O", "18h", 0.1592, 0.8408, 0.4582], ["O", "18h", 0.1615, 0.8385, 0.6241]], "relaxed_in": "r²SCAN", "before_relaxation": {"source": "a guess, made by putting other elements into another crystal's structure, and relaxing or resizing it with learned potentials", "space_group": "C2/m", "cell": {"a": 10.208, "b": 5.895, "c": 10.477, "beta": 110.19}, "sites": [["Ba", "4i", 0.1321, 0, 0.3979], ["Ba", "4i", 0.2772, 0, 0.8404], ["Pa", "2a", 0, 0, 0], ["Ir", "2d", 0, 0.5, 0.5], ["Ir", "4i", 0.4199, 0, 0.2434], ["O", "4i", 0.2198, 0, 0.1159], ["O", "4i", 0.3773, 0, 0.619], ["O", "8j", 0.0326, 0.2564, 0.8684], ["O", "8j", 0.121, 0.2609, 0.6294]]}}, "values": {"formation_energy_eV_per_atom": -2.387, "energy_above_hull_meV_per_atom": 0, "cohesive_energy_eV_per_atom": 5.89, "band_gap_eV": 0.77, "gap_is_direct": false, "least_direct_gap_eV": 0.94, "density_g_per_cm3": 8.73, "volume_Å3_per_atom": 14.73, "magnetic_order": "none", "formation_energy_with_spin_orbit_eV_per_atom": -2.404, "band_gap_with_spin_orbit_eV": 0.81, "least_direct_gap_with_spin_orbit_eV": 0.88, "dimensions_of_bonding": 3, "is_polar": false, "nearest_neighbours_Å": {"Ir–O": 2.01, "Pa–O": 2.15, "Ba–O": 2.75}, "neighbours": {"Ba1 and Ba2": "12 O at 2.75 to 3.27 Å", "Pa": "6 O at 2.15 Å [PaO₆ octahedron]", "Ir1": "6 O at 2.04 Å and 2 Ir at 2.50 Å [IrO₆ octahedron]", "Ir2": "6 O (3 at 2.01 and 3 at 2.06 Å) and 1 Ir at 2.50 Å [IrO₆ octahedron]", "O1": "2 Ir at 2.04 and 2.06 Å (75° apart) and 4 Ba (1 at 2.75, 1 at 2.85 and 2 at 2.96 Å)", "O2": "1 Ir at 2.01 Å, 1 Pa at 2.15 Å and 4 Ba (2 at 2.96, 1 at 3.18 and 1 at 3.27 Å)"}, "shortest_distances_of_other_pairs_Å": {"Ba–Ir": 3.5, "Ba–Pa": 3.75, "Ba–Ba": 3.94}, "lowest_mixture_of_other_formulas": [{"formula": "BaIrO3", "space_group": "Pnma", "share_of_atoms": 0.375, "formation_energy_eV_per_atom": -1.826, "structure_is_from": "our own calculations"}, {"formula": "Ba6Ir5O16", "space_group": "Cmce", "share_of_atoms": 0.338, "formation_energy_eV_per_atom": -1.919, "structure_is_by_analogy": true}, {"formula": "Ba2Pa2O7", "space_group": "Imma", "share_of_atoms": 0.275, "formation_energy_eV_per_atom": -3.695, "structure_is_by_analogy": true}, {"formula": "Ir", "share_of_atoms": 0.013}], "energy_above_that_mixture_meV_per_atom": -38}, "notes_on_the_results": {"notes": ["The crystal's relaxation began in space group C2/m with 20 atoms in the primitive cell, and ended within 0.03 Å of the higher symmetry of space group R-3m.", "Through its 12 O, Ba1 shares faces with 7 Ba, 1 Pa and 6 Ir, and corners with 9 Ba and 3 Ir. Through its 12 O, Ba2 shares faces with 7 Ba, 3 Pa and 4 Ir, and corners with 9 Ba and 3 Ir. Through its 6 O, Pa shares faces with 8 Ba, and corners with 6 Ir. Through its 6 O, Ir1 shares faces with 6 Ba and 2 Ir, and corners with 6 Ba. Through its 6 O, Ir2 shares faces with 7 Ba and 1 Ir, and corners with 3 Ba and 3 Pa.", "The BaIrO₃ in the mixture lies 11 meV per atom below a measured form, which is in space group C2/m (COD 4124001).", "Another structure of this formula, one built by analogy with a form of Ba₄NdIr₃O₁₂, in space group C2/m, is level with the crystal, and has nearly the same volume.", "No moments survive from a start with parallel spins.", "The band gap is indirect, from the zone-boundary point k = (0, 0.5, 1) to Γ. The least direct gap lies at a point near k = (0, 0.48, 0.16). Here k is in the reciprocal axes of the conventional cell."]}, "run_times": {"relaxation_and_ground_state": ["The learned potential PET-MAD, first guess at the structure, which DFT may not use (20 atoms): 9 s on 4 vCPUs (Intel Xeon).", "r²SCAN single point, 2 runs (20 atoms): 16 s (50 k-points) and 32 s (32 k-points, spin-polarised) on 4 vCPUs (Intel Xeon).", "r²SCAN single point (20 atoms, 192 k-points): 22 s on 16 vCPUs (Intel Xeon).", "r²SCAN relaxation, 2 runs (20 atoms): 21 s (147 k-points, 2 steps) and 33 s (64 k-points, 10 steps) on 16 vCPUs (Intel Xeon).", "r²SCAN single point with band energies, 3 runs (20 atoms, 81 k-points): from 7 s (bands at 30 k-points) to 19 s (bands at 150 k-points) on 16 vCPUs (AMD EPYC), summing to 34 s.", "r²SCAN+SOC single point with band energies (20 atoms, 50 k-points, bands at 12 k-points): 30 s on 16 vCPUs (Intel Xeon).", "Together these used 41 vCPU-minutes."]}}